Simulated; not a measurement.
{"formula": "Cu6FeTiSe8", "space_group": "P-42m", "property": "relaxed structure and formation energy", "method": {"name": "r²SCAN", "program": "dft", "known_error": "On magnetic metals in our tests, it missed measured formation enthalpies by 0.08 eV per atom and volumes by 2% on average. Its competing phases and elements may have used any of our builds. Put on one zero, their energies agreed within 0.13 meV per atom in nine of ten, but about one magnetic run in fifty ended in another state."}, "notes": ["A learned potential took the relaxation's first steps, and DFT finished it. No distortion of lower symmetry was looked for, except any that an order of spins or orbitals brings, so the crystal may be unstable against one.", "The hull is built from a list of measured and predicted phases of these elements, in the same method. Most of those were relaxed by a learned potential and then loosely by DFT, which in a few left the potential's cell as it was.", "In our tests the cohesive energies of 22 transition metals missed by 0.4 eV per atom on average, and a compound carries its elements' errors in proportion.", "The states at the Fermi level are averaged over about 0.1 eV.", "A label such as Cu1 counts that element's sites, in the structure's order.", "Our list of phases has no other structure of this formula, so none was compared.", "Without a U, r²SCAN can turn an insulating sulfide or selenide with moments into a metal, as r²SCAN did GaV₄S₈ in our tests, though most such metals had no gap in HSE06 either.", "r²SCAN can give a metal moments that are too large, or that the real one lacks, and can choose the wrong order."], "structure": {"cell": {"a": 5.602, "c": 11.108}, "sites": [["Cu", "2e", 0.5, 0, 0], ["Cu", "2f", 0.5, 0, 0.5], ["Cu", "2g", 0, 0, 0.2467], ["Fe", "1a", 0, 0, 0], ["Ti", "1c", 0, 0, 0.5], ["Se", "4n", 0.2451, 0.2451, 0.1207], ["Se", "4n", 0.2487, 0.2487, 0.626]], "relaxed_in": "r²SCAN", "before_relaxation": {"source": "a calculated one, made by putting other elements into a structure from the Materials Project or the Crystallography Open Database and relaxing it with the learned potential PET-OMat", "space_group": "P-42m", "cell": {"a": 5.636, "c": 11.265}, "sites": [["Cu", "2e", 0.5, 0, 0], ["Cu", "2f", 0.5, 0, 0.5], ["Cu", "2g", 0, 0, 0.2485], ["Fe", "1a", 0, 0, 0], ["Ti", "1c", 0, 0, 0.5], ["Se", "4n", 0.2419, 0.2419, 0.1203], ["Se", "4n", 0.249, 0.249, 0.6249]]}}, "values": {"formation_energy_eV_per_atom": -0.47, "energy_above_hull_meV_per_atom": 0, "cohesive_energy_eV_per_atom": 3.78, "band_gap_eV": 0.0, "states_at_fermi_level_per_eV_per_atom": 0.44, "unenhanced_sommerfeld_coefficient_mJ_per_K2_per_mol_of_atoms": 1.03, "density_g_per_cm3": 5.32, "volume_Å3_per_atom": 21.78, "magnetic_order": "ferromagnetic", "kind_of_order_is_decided_in_this_method": true, "net_moment_μB_per_formula_unit": 2.18, "dimensions_of_bonding": 3, "is_polar": false, "nearest_neighbours_Å": {"Fe–Se": 2.36, "Cu–Se": 2.39, "Ti–Se": 2.42}, "neighbours": {"Cu1": "4 Se at 2.39 Å and 2 Fe at 2.80 Å [CuSe₄ tetrahedron]", "Cu2": "4 Se at 2.43 Å and 2 Ti at 2.80 Å [CuSe₄ tetrahedron]", "Cu3": "4 Se (2 at 2.39 and 2 at 2.42 Å), 1 Fe at 2.74 Å and 1 Ti at 2.81 Å [CuSe₄ tetrahedron]", "Fe": "4 Se at 2.36 Å and 6 Cu (2 at 2.74 and 4 at 2.80 Å) [FeSe₄ tetrahedron]", "Ti": "4 Se at 2.42 Å and 6 Cu (4 at 2.80 and 2 at 2.81 Å) [TiSe₄ tetrahedron]", "Se1": "1 Fe at 2.36 Å and 3 Cu at 2.39 Å", "Se2": "1 Ti at 2.42 Å and 3 Cu (1 at 2.42 and 2 at 2.43 Å)"}, "shortest_distances_of_other_pairs_Å": {"Cu–Cu": 3.92}, "lowest_mixture_of_other_formulas": [{"formula": "Cu3TiSe4", "space_group": "P-43m", "share_of_atoms": 0.5, "formation_energy_eV_per_atom": -0.641, "structure_is_from": "OQMD"}, {"formula": "CuSe", "space_group": "P-3m1", "share_of_atoms": 0.25, "formation_energy_eV_per_atom": -0.203, "structure_is_from": "our own calculations"}, {"formula": "CuFeSe2", "space_group": "P-42m", "share_of_atoms": 0.25, "formation_energy_eV_per_atom": -0.389, "structure_is_from": "our own calculations"}], "energy_above_that_mixture_meV_per_atom": -1}, "notes_on_the_results": {"notes": ["Through its 4 Se, Cu1 shares edges with 2 Fe, and corners with 8 Cu (Cu–Se–Cu 110 to 112°). Through its 4 Se, Cu2 shares edges with 2 Ti, and corners with 8 Cu (Cu–Se–Cu 109 to 110°). Through its 4 Se, Cu3 shares edges with 1 Fe and 1 Ti, and corners with 8 Cu (Cu–Se–Cu 110°). Through its 4 Se, Fe shares edges with 6 Cu. Through its 4 Se, Ti shares edges with 6 Cu.", "The formation energy is relative to fcc Cu, ferromagnetic bcc Fe, ω-Ti (lower in r²SCAN than its usual form) and trigonal Se."]}, "run_times": {"relaxation_and_ground_state": ["The learned potential PET-OMat, first guess at the structure, which DFT may not use (16 atoms): 11 s on 4 vCPUs (AMD EPYC).", "r²SCAN single point, 16 runs: from 26 s (16 atoms, 75 k-points, spin-polarised, light settings) to 11 min (32 atoms, 288 k-points, spin-polarised) on 4 vCPUs, summing to 41 min.", "r²SCAN single point (64 atoms, 144 k-points, spin-polarised): 8.0 min on 16 vCPUs (AMD EPYC).", "r²SCAN relaxation, 2 runs (16 atoms, spin-polarised): 2.3 min (128 k-points, 5 steps) and 3.0 min (144 k-points, 6 steps) on 4 vCPUs (Intel Xeon).", "r²SCAN relaxation (16 atoms, 576 k-points, spin-polarised, 3 steps): 2.2 min on 16 vCPUs (AMD EPYC).", "r²SCAN single point with band energies, 2 runs (16 atoms, 576 k-points, spin-polarised): 3.1 min (bands at 6 k-points) and 3.8 min (bands at 72 k-points) on 4 vCPUs (Intel Xeon 6975P-C).", "Together these used 6.3 vCPU-hours."]}}